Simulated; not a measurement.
{"formula": "Ti3Rh4Al8", "space_group": "Fm-3m", "property": "magnetic moments under pressure", "method": {"name": "r²SCAN, from cells of slightly less and more volume with the shape and atoms relaxed, at 0 K", "program": "dft", "known_error": "In our tests of r²SCAN on three strongly magnetic metals, the net moment's fall with pressure was within 12% of the measured one in two of them, but three times too small in YFe₂, and in 29 crystals whose d ln m/d ln V was 1 or more, another meta-GGA found no magnetic order in half, and typically differed by a factor of two in the rest."}, "caution": "The crystal's structure or ground state is in some doubt; see the notes after the results.", "structure": {"cell": {"a": 12.094}, "sites": [["Ti", "24e", 0.2094, 0, 0], ["Rh", "4a", 0, 0, 0], ["Rh", "4b", 0.5, 0.5, 0.5], ["Rh", "24d", 0, 0.25, 0.25], ["Al", "32f", 0.1571, 0.1571, 0.1571], ["Al", "32f", 0.3788, 0.3788, 0.3788]], "relaxed_in": "r²SCAN", "starting_structure": "a calculated one from the Alexandria database"}, "values": {"log_moment_slope_with_log_volume": 7.69, "hydrostatic_bulk_modulus_GPa": 158}, "ground_state": {"method": "r²SCAN", "program": "dft", "energy_above_hull_meV_per_atom": 22, "magnetic_order": "antiferromagnetic", "kind_of_order_is_decided_in_this_method": false}, "notes_on_the_results": {"notes": ["With 2% less and more volume (steps of 0.02 in ln V), and the shape and atoms relaxed, in the same magnetic order, the pressure changes by +3.30 and −3.03 GPa, which is a bulk modulus of 158 GPa.", "The integral of the spin density's size, which is 0.12 μB per atom, changes by −17.33% when squeezed and by +13.44% when stretched, so d ln m/d ln V is 7.69.", "The remaining notes are on the crystal's structure and ground state.", "The magnetic order is undecided, since the lowest states are too close to rank with confidence. Only some starts reach its moments, and DFT often gives such a metal moments that the real one lacks, so this one's may not be real."]}, "run_times": {"this_property": ["r²SCAN relaxation in a fixed cell, 5 runs (60 atoms, 96 k-points, spin-polarised): from 87 s (2 steps) to 6.8 min (5 steps) on 16 vCPUs, summing to 22 min."]}}